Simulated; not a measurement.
{"formula": "K2Li2SnTe4", "space_group": "Fmm2", "property": "Bader charges", "method": {"name": "r²SCAN+rVV10, with Bader's analysis of the density", "program": "our DFT code", "known_error": "In our tests on over 100 crystals, our DFT code's and VASP's mean charges of an element differed by 0.01 e in the median, and by about 0.3 e at most, in perchlorates, where our DFT code's match a calculation with all the electrons."}, "notes": ["A Bader charge is not an oxidation state: in a salt it's usually smaller, and in an alloy it also counts how the atoms share the space.", "Our own script averages the atoms' charges, and gives any maximum of the density on a bond between two like atoms of a non-metal or metalloid to those atoms.", "The values leave out spin–orbit coupling.", "The remaining notes are on the crystal's structure and ground state.", "The gap in r²SCAN+rVV10 is typically 20 to 30% too narrow, by our tests.", "With spin–orbit coupling a gap in r²SCAN+rVV10 is usually too narrow, so it needn't be nearer the real one than the gap without."], "structure": {"cell": {"a": 12.287, "b": 12.283, "c": 7.443}, "sites": [["K", "8b", 0.25, 0.25, 0], ["Li", "8d", 0.116, 0, 0.1035], ["Sn", "4a", 0, 0, 0.519], ["Te", "8c", 0, 0.1711, 0.274], ["Te", "8d", 0.177, 0, 0.7474]], "relaxed_in": "r²SCAN+rVV10", "starting_structure": "a calculated one, made by putting other elements into a structure from the Materials Project or the Crystallography Open Database and relaxing it with the learned potential PET-OMat"}, "values": {"mean_charges_e": {"K": 0.8, "Li": 0.87, "Sn": 0.79, "Te": -1.03}, "mean_basin_volumes_Å3": {"K": 22.3, "Li": 4.0, "Sn": 24.4, "Te": 50.9}}, "ground_state": {"method": "r²SCAN+rVV10", "program": "our DFT code", "energy_above_hull_meV_per_atom": 7, "magnetic_order": "none"}, "run_times": {"this_property": ["Our DFT code, r²SCAN+rVV10 single point with Bader charges (9 atoms, 144 k-points): 46 s on 4 vCPUs (Intel Xeon)."]}}